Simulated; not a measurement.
{"formula": "LuAcS3", "space_group": "Cmcm", "property": "spin–orbit splittings at the band edges", "method": {"name": "r²SCAN with spin–orbit coupling", "program": "dft", "known_error": "In our tests on 11 semiconductors with no atom heavier than tellurium, r²SCAN's split-off energies were typically 5% under the measured ones (in Carrier and Wei, arXiv:cond-mat/0403409), while its gaps are usually too narrow, and its spin splittings have had only one test against measurement (Sakano et al., arXiv:1205.3005)."}, "notes": ["The bands, and so the gap, were made self-consistent with spin–orbit coupling, with no atom moved.", "The crystal has an inversion, which with time reversal keeps every level twofold, so no band's spins are split.", "Coordinates of k are in the reciprocal axes of the conventional cell.", "The remaining notes are on the crystal's structure and ground state.", "The gap in r²SCAN is typically 20 to 30% too narrow, by our tests."], "caution": "Some of these results are doubtful; see the notes after them.", "values": {"r²SCAN_gap_without_the_coupling_eV": 1.27, "r²SCAN_gap_with_the_coupling_eV": 1.25, "valence_top_at": "Γ", "conduction_bottom_at": "zone-boundary point k = (0, 1, 0)", "valence_spin_splitting_meV": 0, "valence_spin_splitting_coefficient_α_eV_Å": 0, "conduction_spin_splitting_meV": 0, "conduction_spin_splitting_coefficient_α_eV_Å": 0}, "structure": {"cell": {"a": 4.004, "b": 12.779, "c": 9.692}, "sites": [["Lu", "4a", 0, 0, 0], ["Ac", "4c", 0, 0.255, 0.25], ["S", "4c", 0, 0.9244, 0.25], ["S", "8f", 0, 0.3624, 0.5572]], "relaxed_in": "r²SCAN", "starting_structure": "a guess, made by putting other elements into another crystal's structure, and relaxing or resizing it with learned potentials"}, "ground_state": {"method": "r²SCAN", "program": "dft", "energy_above_hull_meV_per_atom": 16, "magnetic_order": "none"}, "notes_on_the_results": {"notes": ["Without the coupling, the valence edge at Γ has three levels within 334 meV. With it, the second pair of levels there lies 220 meV lower than the first, and the third 395 meV lower. The closest fit to one threefold level has a split-off energy of 184 meV. That doesn't count as a value, since levels so far apart may be unrelated, and fit by chance.", "Without the coupling, the conduction edge isn't a threefold level that lies clear of the other bands, so it gets no split-off energy.", "The remaining notes are on the crystal's structure and ground state.", "The crystal lies 16 meV per atom above another structure of this formula, one built by analogy with a form of LaLuS₃, in space group Pnma."]}, "run_times": {"this_property": ["r²SCAN+SOC single point with band energies (10 atoms, 48 k-points, with a search for the band edges over many further k-points): 3.9 min on 16 vCPUs (Intel Xeon)."]}}